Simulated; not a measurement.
{"formula": "CrN", "space_group": "Cmcm", "property": "shifts of the vibrations at Γ with pressure", "method": {"name": "harmonic modes at Γ, from force constants by displacements in r²SCAN, in cells with 2% less and more volume, with the shape and atoms relaxed, in the same magnetic order", "program": "The DFT code, with our own scripts for the modes and their slopes", "known_error": "We haven't tested a magnet's slopes against measurement, but in 14 insulators without moments, half of 62 measured slopes, all under 10 cm⁻¹ per GPa, were met within 0.4."}, "notes": ["A Grüneisen parameter is −d ln ν/d ln V, and a slope is that times the frequency over the bulk modulus, both at zero pressure and 0 K.", "Polar modes are taken at their transverse frequencies.", "In our tests, two codes' Grüneisen parameters differed by up to 0.15 for lines above 170 cm⁻¹, and mostly by up to 0.4 for those from 90 to 150, and none under 90 was compared.", "The remaining notes are on the crystal's structure and ground state.", "The crystal's structure is within 0.1 Å of space group P6_3/mmc.", "r²SCAN can choose the wrong magnetic order, or give one to a crystal that really has none."], "caution": "The crystal's structure or ground state is in some doubt; see the notes after the results.", "values": {"highest_mode_slope_cm-1_per_GPa": 3.2, "highest_mode_gruneisen_parameter": 1.25, "least_gruneisen_parameter_of_modes_from_50_cm-1": 1.06, "modes": [{"frequency_cm-1": 226, "symmetry": "B1u", "allowed_in": "infrared", "gruneisen_parameter": 2.09, "slope_cm-1_per_GPa": 1.8, "kinetic_energy_and_motion": "Cr 100%"}, {"frequency_cm-1": 232, "symmetry": "Au", "allowed_in": "neither Raman nor infrared", "gruneisen_parameter": 2.03, "slope_cm-1_per_GPa": 1.8, "kinetic_energy_and_motion": "Cr 100%"}, {"frequency_cm-1": 376, "symmetry": "B1u", "allowed_in": "infrared", "gruneisen_parameter": 3.13, "slope_cm-1_per_GPa": 4.5, "kinetic_energy_and_motion": "N 79%, Cr 21%; stretches Cr–N"}, {"frequency_cm-1": 436, "symmetry": "B2u", "allowed_in": "infrared", "gruneisen_parameter": 1.06, "slope_cm-1_per_GPa": 1.8, "kinetic_energy_and_motion": "Cr 100%"}, {"frequency_cm-1": 543, "symmetry": "B1g", "allowed_in": "Raman", "gruneisen_parameter": 1.38, "slope_cm-1_per_GPa": 2.9, "kinetic_energy_and_motion": "N 100%"}, {"frequency_cm-1": 557, "symmetry": "B3u", "allowed_in": "infrared", "gruneisen_parameter": 1.55, "slope_cm-1_per_GPa": 3.3, "kinetic_energy_and_motion": "N 79%, Cr 21%; stretches Cr–N"}, {"frequency_cm-1": 558, "symmetry": "Ag", "allowed_in": "Raman", "gruneisen_parameter": 1.42, "slope_cm-1_per_GPa": 3.0, "kinetic_energy_and_motion": "N 100%"}, {"frequency_cm-1": 577, "symmetry": "B2u", "allowed_in": "infrared", "gruneisen_parameter": 1.46, "slope_cm-1_per_GPa": 3.2, "kinetic_energy_and_motion": "N 78%, Cr 22%; stretches Cr–N"}, {"frequency_cm-1": 661, "symmetry": "B3g", "allowed_in": "Raman", "gruneisen_parameter": 1.25, "slope_cm-1_per_GPa": 3.2, "kinetic_energy_and_motion": "N 100%; stretches Cr–N"}], "bulk_modulus_GPa": 261, "percent_change_of_axes_for_1_percent_of_volume": {"a": 0.4, "b": 0.38, "c": 0.22}}, "measured": ["Measured on CrN (Pnma): bulk modulus 262 GPa (powder, 295 K, synchrotron XRD in a diamond-anvil cell).", "Measured on CrN (Pnma): bulk modulus 243 GPa (zero-pressure modulus from compression)."], "structure": {"cell": {"a": 2.844, "b": 4.992, "c": 4.983}, "sites": [["Cr", "4a", 0, 0, 0], ["N", "4c", 0, 0.3297, 0.25]], "relaxed_in": "r²SCAN", "starting_structure": "a calculated one from the Open Quantum Materials Database"}, "ground_state": {"method": "r²SCAN", "program": "dft", "energy_above_hull_meV_per_atom": 22, "magnetic_order": "antiferromagnetic"}, "notes_on_the_results": {"notes": ["A separate calculation of its harmonic spectrum, by frozen waves, found no imaginary mode at its own wavevectors.", "The remaining notes are on the crystal's structure and ground state.", "The crystal's relaxation began in space group Pnma with 8 atoms in the primitive cell, and ended within 0.03 Å of the higher symmetry of space group Cmcm.", "The crystal lies 22 meV per atom above another structure of this formula, a measured one (COD 9016422) in space group Fm-3m.", "In its magnetic order, a distortion shifts atoms by up to 0.06 Å, which is averaged out in the structure that is given.", "Without a U, the gap in r²SCAN of a compound with moments on an open d shell can be several times too narrow."]}, "run_times": {"this_property": ["r²SCAN relaxation in a fixed cell, 6 runs (16 atoms, 256 k-points, spin-polarised): from 8 s (1 step) to 22 s (5 steps) on 16 vCPUs (AMD EPYC), summing to 79 s.", "r²SCAN finite-difference Γ-point phonons with their ground state, 3 runs (16 atoms, 150 k-points, spin-polarised): 58 s to 1.9 min each on 16 vCPUs, summing to 4.1 min.", "Together these used 87 vCPU-minutes."]}}